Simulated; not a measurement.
{"series": "Crystals of Al2 with 2 ligands bound by 1 C, 2 ligands bound by 3 N to 2 metal atoms", "what_changes": "the ligands, or the crystal's form", "about": "These values are gathered from the members' own records, and the series may have further members that aren't given here. A pair of members is compared in the methods that have both. The methods disagree on it if two put it in opposite orders, each by more than any stated margin, and it's otherwise too close to tell if one is within that margin. Signs are counted likewise. A percentage is null where the mean size is within the margin. Agreement between methods doesn't show that they're right.", "quantities": [{"quantity": "the static energy of sublimation, in kJ/mol", "methods_and_checks": ["Plane-wave PAW DFT in VASP 6.6.1, at 520 eV, without spin–orbit coupling. rev-vdW-DF2 relaxed the crystal, with its cell and in its starting symmetry unless a mode at Γ proved clearly unstable, and the free molecule. r²SCAN-D4, r²SCAN+rVV10 and, in all but the dearest crystals, PBE0-D4 are single points on those structures. The compound is taken to stay this crystal and to evaporate whole: melting, other crystal forms, the loss of a ligand and decomposition weren't calculated, so a value doesn't show that it can be sublimed. In a check against measurements, rev-vdW-DF2 met our marks for enthalpies and temperatures, but missed our mark for changes between like compounds. They're mostly halides, carbonyls, cyclopentadienyls and β-diketonates, with no amide or alkoxide. Some vibrations, single points and gases' shapes were redone after its first scores. On 69 measured crystals the enthalpy's mean error was 13% in rev-vdW-DF2, 13% in r²SCAN-D4, 19% in r²SCAN+rVV10 and 11% in PBE0-D4, with biases of +8%, +3%, +17% and +3%. Part of that is the measurements', as two of one compound differ by 13% on average, in the 39 that have several. In rev-vdW-DF2 the change between 92 like pairs was off by 14 kJ/mol (81% of its mean size), with the right sign in 40 of the 53 changes of 10 kJ/mol or more. On 29, the kelvins at which a measured pressure is reached were off by 8%, 12%, 8% and 12%, in that order of methods, and the pressures by a mean 1.0, 1.6, 1.0 and 1.7 powers of ten. For the 16 metal-organics, hypothetical packings included, log10 of the calculated pressure over the measured one averaged +1.2, +1.9, +0.1 and +2.4, and 9 M(acac)3's entropies of sublimation were 12 to 20% too high, which r²SCAN+rVV10's high enthalpies offset. Hypothetical packings were off by 24% in 25 enthalpies and 15% in 6 temperatures, in rev-vdW-DF2. The worst temperature, ZrBr4's, was off by -44%."], "members": [{"member": "Al2(C11H21N3Si2)2(Me)2 (C11H21N3Si2 is C[Si](C)(C)N=c1cccc([N-][Si](C)(C)C)[n-]1; Me is [CH3-]) in P2_1/c, COD 7121975", "rev-vdW-DF2": 167.1, "r²SCAN-D4": 149.5, "r²SCAN+rVV10": 167.6, "PBE0-D4": 146.2}, {"member": "Al2(C11H21N3Si2)2(Me)2 (C11H21N3Si2 is C[Si](C)(C)N=c1cccc([N-][Si](C)(C)C)[n-]1; Me is [CH3-]) in P2_1/c, COD 7121976", "rev-vdW-DF2": 157.9, "r²SCAN-D4": 139.4, "r²SCAN+rVV10": 156.8, "PBE0-D4": 140.7}], "agreement": {"margin": 2.0, "all methods": {"on_each_member's_sign": {"agree": 2, "disagree": 0}, "on_each_pair's_order": {"agree": 1, "disagree": 0}}, "r²SCAN-D4 against rev-vdW-DF2": {"on_each_member's_sign": {"agree": 2, "disagree": 0}, "on_each_pair's_order": {"agree": 1, "disagree": 0}, "mean_difference": -18.0, "mean_absolute_difference_as_percent_of_the_mean_size": 11.1, "mean_absolute_difference_in_changes_between_members_as_percent_of_their_mean_size": 9.8}, "r²SCAN+rVV10 against rev-vdW-DF2": {"on_each_member's_sign": {"agree": 2, "disagree": 0}, "on_each_pair's_order": {"agree": 1, "disagree": 0}, "mean_difference": -0.3, "mean_absolute_difference_as_percent_of_the_mean_size": 0.5, "mean_absolute_difference_in_changes_between_members_as_percent_of_their_mean_size": 17.4}, "PBE0-D4 against rev-vdW-DF2": {"on_each_member's_sign": {"agree": 2, "disagree": 0}, "on_each_pair's_order": {"agree": 1, "disagree": 0}, "mean_difference": -19.1, "mean_absolute_difference_as_percent_of_the_mean_size": 11.7, "mean_absolute_difference_in_changes_between_members_as_percent_of_their_mean_size": 40.2}}}]}